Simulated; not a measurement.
{"formula": "Hf6RuGa2", "space_group": "P-62m", "property": "relaxed structure and formation energy", "method": {"name": "r²SCAN", "program": "dft", "known_error": "On alloys and other crystals with few anions or none in our tests, it missed measured formation enthalpies by 0.05 eV per atom and volumes by 1.5% on average. Its competing phases and elements may have used any of our builds. Put on one zero, their energies agreed within 0.13 meV per atom in nine of ten, but about one magnetic run in fifty ended in another state."}, "notes": ["A learned potential took the relaxation's first steps, and DFT finished it. No distortion of lower symmetry was looked for, except any that an order of spins or orbitals brings, so the crystal may be unstable against one.", "The values with spin–orbit coupling rest on a further run, with no atom moved. All the others leave it out.", "The hull is built from a list of measured and predicted phases of these elements, in the same method. Most of those were relaxed by a learned potential and then loosely by DFT, which in a few left the potential's cell as it was.", "In our tests the cohesive energies of 22 transition metals missed by 0.4 eV per atom on average, and a compound carries its elements' errors in proportion.", "The states at the Fermi level are averaged over about 0.1 eV.", "A label such as Hf1 counts that element's sites, in the structure's order.", "The formation energy is relative to hcp Hf, hcp Ru and α-Ga.", "Our list of phases has no other structure of this formula, so none was compared."], "values": {"formation_energy_eV_per_atom": -0.434, "energy_above_hull_meV_per_atom": 69, "cohesive_energy_eV_per_atom": 6.01, "band_gap_eV": 0.0, "states_at_fermi_level_per_eV_per_atom": 0.92, "unenhanced_sommerfeld_coefficient_mJ_per_K2_per_mol_of_atoms": 2.17, "density_g_per_cm3": 12.37, "volume_Å3_per_atom": 19.57, "magnetic_order": "none", "formation_energy_with_spin_orbit_eV_per_atom": -0.437, "band_gap_with_spin_orbit_eV": 0.0, "states_at_fermi_level_with_spin_orbit_per_eV_per_atom": 0.92, "dimensions_of_bonding": 3, "is_polar": false, "nearest_neighbours_Å": {"Hf–Ru": 2.63, "Hf–Ga": 2.91}, "neighbours": {"Hf1": "4 Ga at 2.91 Å, 1 Ru at 3.13 Å and 8 Hf (2 at 3.13, 4 at 3.21 and 2 at 3.31 Å)", "Hf2": "2 Ru at 2.63 Å (78° apart), 2 Ga at 2.93 Å and 10 Hf at 3.13 to 3.54 Å", "Ru": "9 Hf (6 at 2.63 and 3 at 3.13 Å)", "Ga": "9 Hf (6 at 2.91 and 3 at 2.93 Å) and 2 Ga at 3.31 Å"}, "shortest_distances_of_other_pairs_Å": {"Ru–Ru": 3.31}, "lowest_mixture_of_other_formulas": [{"formula": "Hf2Ga", "space_group": "I4/mcm", "share_of_atoms": 0.667, "formation_energy_eV_per_atom": -0.466, "structure_is_from": "the Materials Project"}, {"formula": "HfRu", "space_group": "Pm-3m", "share_of_atoms": 0.222, "formation_energy_eV_per_atom": -0.864, "structure_is_from": "the Materials Project"}, {"formula": "Hf", "share_of_atoms": 0.111}], "energy_above_that_mixture_meV_per_atom": 69}, "structure": {"cell": {"a": 7.832, "c": 3.315}, "sites": [["Hf", "3f", 0.3994, 0, 0], ["Hf", "3g", 0.7387, 0, 0.5], ["Ru", "1a", 0, 0, 0], ["Ga", "2d", "1/3", "2/3", 0.5]], "relaxed_in": "r²SCAN", "before_relaxation": {"source": "a calculated one from the Alexandria database", "space_group": "P-62m", "cell": {"a": 7.89, "c": 3.302}, "sites": [["Hf", "3f", 0.3988, 0, 0], ["Hf", "3g", 0.7373, 0, 0.5], ["Ru", "1a", 0, 0, 0], ["Ga", "2d", "1/3", "2/3", 0.5]]}}, "notes_on_the_results": {"notes": ["The relaxed crystal is itself among the listed phases, one built by analogy with a form of Hf₆FeGa₂.", "No lower state came from starting with parallel or opposed spins."]}, "run_times": {"relaxation_and_ground_state": ["The learned potential PET-MAD, first guess at the structure, which DFT may not use (9 atoms): 12 s on 4 vCPUs (AMD EPYC).", "r²SCAN single point, 16 runs (9 atoms): from 18 s (275 k-points, light settings) to 71 s (275 k-points, spin-polarised, light settings) on 4 vCPUs (Intel Xeon), summing to 12 min.", "r²SCAN single point, 3 runs (18 atoms, spin-polarised, light settings): from 36 s to 57 s (both of those: 150 k-points) on 16 vCPUs, summing to 2.2 min.", "r²SCAN relaxation (9 atoms, 275 k-points, 6 steps): 76 s on 4 vCPUs (Intel Xeon).", "r²SCAN relaxation (9 atoms, 735 k-points, 4 steps): 13 s on 16 vCPUs (AMD EPYC).", "r²SCAN single point with band energies (9 atoms, 300 k-points, bands at 144 k-points): 22 s on 16 vCPUs (Intel Xeon).", "r²SCAN single point with density of states (9 atoms, 144 k-points, 1,152-point k-mesh for the density of states): 69 s on 4 vCPUs (Intel Xeon).", "r²SCAN+SOC single point with density of states (9 atoms, 144 k-points, 1,152-point k-mesh for the density of states): 18 s on 16 vCPUs (AMD EPYC).", "Together these used 1.8 vCPU-hours."]}}